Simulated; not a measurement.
{"formula": "AuInSe2", "space_group": "I-42m", "property": "Raman spectrum", "method": {"name": "harmonic modes at Γ, from force constants by displacements in r²SCAN+rVV10, and Born charges and Raman tensors by perturbation theory in r²SCAN, with Placzek's formula for a powder's areas at 532 nm and 300 K, off resonance", "program": "The DFT code, with our own scripts for the modes, their symmetries and their areas", "known_error": "In our tests on 40 insulators, half of 110 measured Raman lines were met within 1.4%, and nine in ten within 7%; the line of largest area was the one that is measured strongest in 8 of 10 crystals (whose spectra we took from memory), and no efficiency was set against a measured one."}, "notes": ["Strongest means of largest area. Widths aren't calculated, and a narrow line may stand taller.", "Only a few kinds of bond are examined in naming a mode's motion, so it may also stretch others.", "Polar modes are given at their transverse frequencies, with only the Raman area that is scattered within about 15 cm⁻¹ of those. Their longitudinal and oblique waves scatter at other frequencies, and are left out of the lines, the total and the shares.", "Stability away from Γ wasn't calculated.", "The values leave out spin–orbit coupling.", "The remaining notes are on the crystal's structure and ground state.", "The gap in r²SCAN+rVV10 is typically 20 to 30% too narrow, by our tests.", "With spin–orbit coupling a gap in r²SCAN+rVV10 is usually too narrow, so it needn't be nearer the real one than the gap without."], "caution": "Some of these results are doubtful; see the notes after them.", "structure": {"cell": {"a": 5.805, "c": 13.158}, "sites": [["Au", "4e", 0, 0, 0.1083], ["In", "4d", 0, 0.5, 0.25], ["Se", "8i", 0.2061, 0.2061, 0.3745]], "relaxed_in": "r²SCAN+rVV10", "starting_structure": "a calculated one from the Open Quantum Materials Database"}, "values": {"lines_allowed_by_symmetry": 14, "strongest_line_cm-1": 206, "strongest_line_percent_of_area": 31, "strongest_line_efficiency_1e-9_per_cm_per_sr": 2800, "total_efficiency_1e-9_per_cm_per_sr": 9000, "lines": [{"frequency_cm-1": 38, "symmetry": "E", "area_percent_of_strongest": null, "kinetic_energy_and_motion": "Au 56%, Se 32%"}, {"frequency_cm-1": 51, "symmetry": "B1", "area_percent_of_strongest": "<1", "kinetic_energy_and_motion": "In 64%, Se 36%"}, {"frequency_cm-1": 57, "symmetry": "E", "area_percent_of_strongest": 2, "kinetic_energy_and_motion": "Au 58%, In 29%"}, {"frequency_cm-1": 64, "symmetry": "B2", "area_percent_of_strongest": 1, "kinetic_energy_and_motion": "Au 57%, Se 23%, In 19%"}, {"frequency_cm-1": 76, "symmetry": "E", "area_percent_of_strongest": 4, "kinetic_energy_and_motion": "In 52%, Se 47%"}, {"frequency_cm-1": 93, "symmetry": "A1", "area_percent_of_strongest": 82, "kinetic_energy_and_motion": "Au 100%"}, {"frequency_cm-1": 154, "symmetry": "A1", "area_percent_of_strongest": 82, "kinetic_energy_and_motion": "Se 100%"}, {"frequency_cm-1": 176, "symmetry": "E", "area_percent_of_strongest": 1, "kinetic_energy_and_motion": "Se 59%, In 40%"}, {"frequency_cm-1": 177, "symmetry": "E", "area_percent_of_strongest": 3, "kinetic_energy_and_motion": "Se 57%, In 40%"}, {"frequency_cm-1": 192, "symmetry": "B1", "area_percent_of_strongest": 1, "kinetic_energy_and_motion": "Se 64%, In 36%"}, {"frequency_cm-1": 200, "symmetry": "B2", "area_percent_of_strongest": 23, "kinetic_energy_and_motion": "Se 71%, In 28%"}, {"frequency_cm-1": 206, "symmetry": "A1", "area_percent_of_strongest": 100, "kinetic_energy_and_motion": "Se 100%; stretches Au–Se"}, {"frequency_cm-1": 224, "symmetry": "B2", "area_percent_of_strongest": 13, "kinetic_energy_and_motion": "Se 72%, In 28%"}, {"frequency_cm-1": 237, "symmetry": "E", "area_percent_of_strongest": 10, "kinetic_energy_and_motion": "Se 58%, Au 39%; stretches Au–Se"}], "optical_modes_by_where_symmetry_allows_them": {"Raman": "3A1 + 2B1", "Raman and infrared": "3B2 + 6E", "neither Raman nor infrared": "A2"}, "mean_electronic_permittivity": 6.92}, "ground_state": {"method": "r²SCAN+rVV10", "program": "dft", "energy_above_hull_meV_per_atom": 16, "magnetic_order": "none"}, "notes_on_the_results": {"notes": ["Its lines under 50 cm⁻¹ aren't counted among the strongest, in the shares or in the efficiencies. They lie close to the laser's own line, and their areas go nearly as the inverse square of an unsure frequency. As calculated, and in percent of the strongest line above 50 cm⁻¹, the area is 5 at 38 cm⁻¹.", "The line at 154 cm⁻¹ is 82% as strong as the strongest, so a small error could make them change places.", "In the vibration at 206 cm⁻¹, with the largest move of an atom taken as 0.1 Å, the first-order changes of length include +0.10 Å for Au–Se (2.42 Å long) and +0.02 Å for In–Se (2.65 Å long).", "With a least direct gap of only 2.17 eV in r²SCAN+rVV10, the Raman strengths are rough, and in our test a gap of 1.2 eV gave ZnO the wrong strongest line. They grow fast as a gap narrows, so any error in the gap shows in them, and a laser of 2.33 eV that is near the real gap, or above it, gives other strengths, by resonance."]}, "run_times": {"this_property": ["r²SCAN+rVV10 finite-difference Γ-point phonons with their ground state (8 atoms, 75 k-points): 36 s on 16 vCPUs (AMD EPYC).", "r²SCAN DFPT permittivity and Born charges with their ground state (8 atoms, 75 k-points, further k-points of its own for the field's response): 35 s on 16 vCPUs (AMD EPYC).", "r²SCAN DFPT Raman tensors and χ⁽²⁾ with their ground state (8 atoms, 4×4×4 k-mesh, 8×8×8 k-mesh for the density and further k-points of its own for the field's response): 2.3 min on 16 vCPUs (AMD EPYC).", "Together these used 55 vCPU-minutes."]}}